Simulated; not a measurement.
{"formula": "La2Pt6Sn", "space_group": "C2/m", "property": "orbital make-up of the electronic states", "method": {"name": "r²SCAN, with Löwdin's projections of the states", "program": "our DFT code", "known_error": "In our tests on 61 crystals, our DFT code and VASP agreed within 0.05 eV on a centre and 1 point on a share nine times in ten, but another choice of orbitals often changes a share by 10 to 60% of itself, and typically moves a centre by 0.1 eV, or by 0.3 for an early metal's d and 0.7 for a metal's p."}, "notes": ["Our DFT code projects the states on free atoms' orbitals, made orthogonal by Löwdin's method, and our own script averages over energy, so counts and shares are approximate.", "A shell's centre is the mean energy of the middle 80% of its filled states, over all its element's atoms, and its marks are the means around their 10% and 90% points. Its count includes its share of the bonds, so a formally empty shell has one too.", "Energies are from the Fermi level, and states are counted down to −12 eV, or −17 for La 5d, Sn 5s and Sn 5p. A shell may have gaps between its marks, so its centre is a mean and needn't be a level. Weight in a distant band can pull a mark far out, and the centre too.", "Densities of states are of both spins, and are converged to about 5%, except beside narrow peaks and in dips. Those at the Fermi level are averaged over about 0.1 eV, so beside a steep edge they take in its tail.", "The rest of the states lies in shells that aren't named, such as most elements' outer s, or in no orbital, as between the atoms. Most metals' empty p shells aren't projected on, so their neighbours' counts and shares take in part of that weight.", "The d shell of La is wide enough to take in part of the neighbours' states, so its weight in the filled states and at the Fermi level can be too high.", "The f shell of La is empty in the free atom, so its count is mixed in from other states, and its weight in the filled states and at the Fermi level depends much on the projection.", "These states are calculated without spin–orbit coupling, which would split Pt 5d and Sn 5p."], "structure": {"cell": {"a": 9.945, "b": 5.764, "c": 6.483, "beta": 103.48}, "sites": [["La", "4i", 0.3608, 0, 0.1649], ["Pt", "4i", 0.1195, 0, 0.6781], ["Pt", "8j", 0.14, 0.2604, 0.3194], ["Sn", "2a", 0, 0, 0]], "relaxed_in": "r²SCAN", "starting_structure": "a calculated one from the Alexandria database"}, "values": {"filled_shells": {"La 5d": {"electrons_per_atom": 2.1, "centre_eV": -3.35, "lower_mark_eV": -6.3, "upper_mark_eV": -0.9}, "La 4f": {"electrons_per_atom": 0.2, "centre_eV": -2.57, "lower_mark_eV": -4.8, "upper_mark_eV": -0.7}, "Pt 5d": {"electrons_per_atom": 9.0, "centre_eV": -3.33, "lower_mark_eV": -5.3, "upper_mark_eV": -1.4}, "Sn 5s": {"electrons_per_atom": 1.3, "centre_eV": -8.7, "lower_mark_eV": -9.7, "upper_mark_eV": -3.1}, "Sn 5p": {"electrons_per_atom": 2.6, "centre_eV": -4.11, "lower_mark_eV": -6.7, "upper_mark_eV": -1.0}}, "states_at_the_fermi_level_per_eV_per_atom": 0.41, "mean_states_per_eV_per_atom_in_ranges_from_the_fermi_level": {"−1.5 to 0 eV": 0.59, "−0.3 to 0 eV": 0.48, "0 to 0.3 eV": 0.39, "0 to 1.5 eV": 0.48}, "shares_at_the_fermi_level_percent": {"Pt 5d": 42, "La 5d": 17, "Sn 5p": 11, "Sn 5s": 3, "La 4f": 2, "the rest": 24}, "states_at_the_fermi_level_per_eV_per_atom_of_its_element": {"La 5d": 0.32, "La 4f": 0.045, "Pt 5d": 0.26, "Sn 5s": 0.11, "Sn 5p": 0.39}}, "ground_state": {"method": "r²SCAN", "program": "our DFT code", "energy_above_hull_meV_per_atom": 34, "magnetic_order": "none"}, "notes_on_the_results": {"notes": ["Within 1.5 eV of the Fermi level the density of states, per eV and atom and averaged over about 0.1 eV, is highest (1.13) at the lower end of that range. Within 1.5 eV of the Fermi level it is lowest (0.33) at −0.60 eV."]}, "run_times": {"this_property": ["Our DFT code, r²SCAN single point with density of states (9 atoms, 294 k-points, 1,859-point k-mesh for the density of states): 42 s on 16 vCPUs (AMD EPYC)."]}}